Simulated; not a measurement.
{"formula": "KEuPdO3", "space_group": "C2/m", "property": "band gap and magnetic moments under pressure", "method": {"name": "r²SCAN, from cells of slightly less and more volume with the shape and atoms relaxed, at 0 K", "program": "dft", "known_error": "In our tests of r²SCAN on nine mostly stiff crystals without moments, the gap's dE/d ln V was on average 1.0 eV from the measured one and its dE/dP 7 meV per GPa, though a soft crystal's error per GPa can be many times that, and those tests say nothing of a magnet's slopes."}, "notes": ["The remaining notes are on the crystal's structure and ground state.", "r²SCAN puts Eu's filled 4f levels too high, which narrows the gap of a compound of divalent Eu or closes it, and its volume can be 5% too small. It also binds trivalent Eu too weakly, by about 0.6 eV for each Eu atom beyond its usual error, in our test against measurement.", "Beside the open 4f shell of trivalent Ce, Eu or Yb, the gap in r²SCAN usually opens at the 4f levels, and was 4 to 8 times too narrow in our tests on five oxides.", "r²SCAN can choose the wrong magnetic order, or give one to a crystal that really has none."], "caution": "Some of these results are doubtful; see the notes after them.", "values": {"gap_slope_with_pressure_meV_per_GPa": 1.3, "gap_slope_with_log_volume_eV": -0.09, "least_direct_gap_slope_with_log_volume_eV": -0.34, "log_moment_slope_with_log_volume": 0.1, "hydrostatic_bulk_modulus_GPa": 70.5}, "structure": {"cell": {"a": 13.132, "b": 3.923, "c": 7.329, "beta": 104.64}, "sites": [["K", "4i", 0.1433, 0, 0.0639], ["Eu", "4i", 0.1509, 0, 0.577], ["Pd", "4i", 0.494, 0, 0.7229], ["O", "4i", 0.0057, 0, 0.3073], ["O", "4i", 0.3323, 0, 0.6321], ["O", "4i", 0.3477, 0, 0.2223]], "relaxed_in": "r²SCAN", "starting_structure": "a measured one from the Crystallography Open Database"}, "ground_state": {"method": "r²SCAN", "program": "dft", "energy_above_hull_meV_per_atom": 0, "band_gap_eV": 0.1, "magnetic_order": "ferromagnetic", "kind_of_order_is_decided_in_this_method": false}, "notes_on_the_results": {"notes": ["With 1% less and more volume (steps of 0.01 in ln V), and the shape and atoms relaxed, in the same magnetic order, the pressure changes by +0.72 and −0.69 GPa, which is a bulk modulus of 70.5 GPa. Each 1% of volume changes a by 0.18%, b by 0.13% and c by 0.69%, and the angles too.", "The r²SCAN gap changes by +1 meV when squeezed and by −1 meV when stretched, so dE/d ln V is −0.09 eV and dE/dP is 1.3 meV per GPa.", "The least direct gap changes by +3 meV when squeezed and by −3 meV when stretched, so its dE/d ln V is −0.34 eV and its dE/dP is 4.8 meV per GPa.", "The integral of the spin density's size, which is 1.09 μB per atom, changes by −0.10% when squeezed and by +0.10% when stretched, so d ln m/d ln V is 0.10. The net moment doesn't change.", "A slope of under 1 eV in the volume is within the method's error, so even its sign is unsure.", "The remaining notes are on the crystal's structure and ground state.", "Its Eu has a moment of about 6 μB, which marks it as trivalent, or nearly so. The real trivalent ion has no moment in its ground state, since its orbital moment, which is left out here, cancels its spin. r²SCAN also puts its one empty majority-spin 4f level at or just above the Fermi level, which closes any real gap or makes it far too narrow.", "The magnetic order is undecided, since the lowest states are too close to rank with confidence."]}, "run_times": {"this_property": ["r²SCAN relaxation in a fixed cell, 7 runs (12 atoms, 225 k-points, spin-polarised): from 20 s (2 steps) to 78 s (5 steps) on 16 vCPUs (AMD EPYC), summing to 4.5 min.", "r²SCAN single point with band energies, 3 runs (12 atoms, 225 k-points, spin-polarised): from 31 s (bands at 183 k-points) to 39 s (bands at 228 k-points) on 16 vCPUs (AMD EPYC), summing to 1.8 min.", "Together these used 1.7 vCPU-hours."]}}